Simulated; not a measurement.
{"series": "Core levels after a step on bare Ge(100), with buckled dimers (p(2×2)): a precursor of Zr dissociates at its bond to NMe₂", "what_changes": "the rest of the precursor", "about": "These values are gathered from the members' own records, and the series may have further members that aren't given here. A pair of members is compared in the methods that have both. The methods disagree on it if two put it in opposite orders, each by more than any stated margin, and it's otherwise too close to tell if one is within that margin. Signs are counted likewise. A percentage is null where the mean size is within the margin. Agreement between methods doesn't show that they're right.", "quantities": [{"quantity": "Zr 3d5/2 binding energy from the clean face's vacuum level, in eV", "methods_and_checks": ["Plane-wave PAW DFT in VASP 6.6.1, as the difference of total energies with and without a core hole, corrected on a surface for the hole's periodic images. Each functional takes the same structure, which r²SCAN+rVV10 in our DFT code relaxed, mostly from a learned potential's proposal. Each element's binding energies are tied to one measured line, so the functionals' agreement on their size shows little, and it's their changes between members that test them. The runs have a frozen core, and on our test molecules r²SCAN's 2p shifts of Al, Si, P and S were on average 6 to 7% larger than all-electron PySCF's, by up to 0.6 eV, and some metals' were off by as large a share or more. A small shift whose initial- and final-state parts nearly cancel can be off by a larger one. A member with unlike atoms of an element gives the sort that its note names. Unless the quantity names an element, that atom can be of another element from one member to the next, as the one that binds comes first. Outside metals each face has its own zero, its vacuum level, so a change of binding energy between faces includes that of their potentials, and spectra wouldn't show it as it stands. Members can differ in their site and coverage, and their own records have the known errors."], "members": [{"member": "Zr(NMe₂)₄", "note": "3d5/2 of Zr in C6H18N3Zr, bonded to 3 N, and to 2 Ge of the surface; its own record has a doubt; its sort is unchecked against measurements. Its energy was slow to settle, probably as electrons drifted into a level that the hole pulls down, so every functional's value may include some or all of that transfer.", "r²SCAN": 185.4, "HSE06": 185.29, "PBEsol": 185.05}, {"member": "ZrCp(NMe₂)₃", "note": "3d5/2 of Zr in C9H17N2Zr, bonded to 2 N and 5 C, and to Ge of the surface; its own record has a doubt; its sort is unchecked against measurements. Its energy was slow to settle, probably as electrons drifted into a level that the hole pulls down, so every functional's value may include some or all of that transfer.", "HSE06": 185.4, "PBEsol": 185.22}]}, {"quantity": "N 1s binding energy from the clean face's vacuum level, in eV", "methods_and_checks": ["Plane-wave PAW DFT in VASP 6.6.1, as the difference of total energies with and without a core hole, corrected on a surface for the hole's periodic images. Each functional takes the same structure, which r²SCAN+rVV10 in our DFT code relaxed, mostly from a learned potential's proposal. Each element's binding energies are tied to one measured line, so the functionals' agreement on their size shows little, and it's their changes between members that test them. The runs have a frozen core, and on our test molecules r²SCAN's 2p shifts of Al, Si, P and S were on average 6 to 7% larger than all-electron PySCF's, by up to 0.6 eV, and some metals' were off by as large a share or more. A small shift whose initial- and final-state parts nearly cancel can be off by a larger one. A member with unlike atoms of an element gives the sort that its note names. Unless the quantity names an element, that atom can be of another element from one member to the next, as the one that binds comes first. Outside metals each face has its own zero, its vacuum level, so a change of binding energy between faces includes that of their potentials, and spectra wouldn't show it as it stands. Members can differ in their site and coverage, and their own records have the known errors."], "members": [{"member": "Zr(NMe₂)₄", "note": "1s of N in C6H18N3Zr, bonded to 2 C and Zr, and to Ge of the surface; its sort is unchecked against measurements", "r²SCAN": 403.96, "HSE06": 404.0, "PBEsol": 404.01}, {"member": "ZrCp(NMe₂)₃", "note": "1s of N in C9H17N2Zr, bonded to 2 C and Zr, and to Ge of the surface; its sort is unchecked against measurements", "r²SCAN": 403.78, "HSE06": 403.81, "PBEsol": 403.83}], "agreement": {"margin": 0.1, "all methods": {"on_each_member's_sign": {"agree": 2, "disagree": 0}, "on_each_pair's_order": {"agree": 1, "disagree": 0}}, "HSE06 against r²SCAN": {"on_each_member's_sign": {"agree": 2, "disagree": 0}, "on_each_pair's_order": {"agree": 1, "disagree": 0}, "mean_difference": 0.035, "mean_absolute_difference_as_percent_of_the_mean_size": 0.0, "mean_absolute_difference_in_changes_between_members_as_percent_of_their_mean_size": 5.6}, "PBEsol against r²SCAN": {"on_each_member's_sign": {"agree": 2, "disagree": 0}, "on_each_pair's_order": {"agree": 1, "disagree": 0}, "mean_difference": 0.05, "mean_absolute_difference_as_percent_of_the_mean_size": 0.0, "mean_absolute_difference_in_changes_between_members_as_percent_of_their_mean_size": 0.0}}}, {"quantity": "C 1s binding energy from the clean face's vacuum level, in eV", "methods_and_checks": ["Plane-wave PAW DFT in VASP 6.6.1, as the difference of total energies with and without a core hole, corrected on a surface for the hole's periodic images. Each functional takes the same structure, which r²SCAN+rVV10 in our DFT code relaxed, mostly from a learned potential's proposal. Each element's binding energies are tied to one measured line, so the functionals' agreement on their size shows little, and it's their changes between members that test them. The runs have a frozen core, and on our test molecules r²SCAN's 2p shifts of Al, Si, P and S were on average 6 to 7% larger than all-electron PySCF's, by up to 0.6 eV, and some metals' were off by as large a share or more. A small shift whose initial- and final-state parts nearly cancel can be off by a larger one. A member with unlike atoms of an element gives the sort that its note names. Unless the quantity names an element, that atom can be of another element from one member to the next, as the one that binds comes first. Outside metals each face has its own zero, its vacuum level, so a change of binding energy between faces includes that of their potentials, and spectra wouldn't show it as it stands. Members can differ in their site and coverage, and their own records have the known errors."], "members": [{"member": "Zr(NMe₂)₄", "note": "1s of C in C6H18N3Zr, bonded to 3 H and N; the mean of 5 at 291.18 and 1 at 290.94 in r²SCAN; its sort is unchecked against measurements", "r²SCAN": 291.14, "HSE06": 291.08, "PBEsol": 291.02}, {"member": "ZrCp(NMe₂)₃", "note": "1s of C in C9H17N2Zr, bonded to 3 H and N; its sort is unchecked against measurements", "r²SCAN": 290.62, "HSE06": 290.6, "PBEsol": 290.49}], "agreement": {"margin": 0.1, "all methods": {"on_each_member's_sign": {"agree": 2, "disagree": 0}, "on_each_pair's_order": {"agree": 1, "disagree": 0}}, "HSE06 against r²SCAN": {"on_each_member's_sign": {"agree": 2, "disagree": 0}, "on_each_pair's_order": {"agree": 1, "disagree": 0}, "mean_difference": -0.04, "mean_absolute_difference_as_percent_of_the_mean_size": 0.0, "mean_absolute_difference_in_changes_between_members_as_percent_of_their_mean_size": 7.7}, "PBEsol against r²SCAN": {"on_each_member's_sign": {"agree": 2, "disagree": 0}, "on_each_pair's_order": {"agree": 1, "disagree": 0}, "mean_difference": -0.125, "mean_absolute_difference_as_percent_of_the_mean_size": 0.0, "mean_absolute_difference_in_changes_between_members_as_percent_of_their_mean_size": 1.9}}}, {"quantity": "shift from the substrate's own line, of a surface atom that the species has changed, in eV", "methods_and_checks": ["Plane-wave PAW DFT in VASP 6.6.1, as the difference of total energies with and without a core hole, corrected on a surface for the hole's periodic images. Each functional takes the same structure, which r²SCAN+rVV10 in our DFT code relaxed, mostly from a learned potential's proposal. Each element's binding energies are tied to one measured line, so the functionals' agreement on their size shows little, and it's their changes between members that test them. The runs have a frozen core, and on our test molecules r²SCAN's 2p shifts of Al, Si, P and S were on average 6 to 7% larger than all-electron PySCF's, by up to 0.6 eV, and some metals' were off by as large a share or more. A small shift whose initial- and final-state parts nearly cancel can be off by a larger one. A member with unlike atoms of an element gives the sort that its note names. Unless the quantity names an element, that atom can be of another element from one member to the next, as the one that binds comes first. Outside metals each face has its own zero, its vacuum level, so a change of binding energy between faces includes that of their potentials, and spectra wouldn't show it as it stands. Members can differ in their site and coverage, and their own records have the known errors."], "members": [{"member": "Zr(NMe₂)₄", "note": "3d5/2 of surface Ge bonded to 3 Ge, and to N of the species; its sort is unchecked against measurements", "r²SCAN": 0.13, "HSE06": 0.15, "PBEsol": 0.1}, {"member": "ZrCp(NMe₂)₃", "note": "3d5/2 of surface Ge bonded to 3 Ge, and to N of the species; the mean of 1 at -0.01 and 1 at 0.34 in r²SCAN; its sort is unchecked against measurements", "r²SCAN": 0.17, "HSE06": 0.18, "PBEsol": 0.13}], "agreement": {"margin": 0.1, "all methods": {"on_each_member's_sign": {"agree": 1, "disagree": 0, "too_close_to_tell": 1}, "on_each_pair's_order": {"agree": 0, "disagree": 0, "too_close_to_tell": 1}}, "HSE06 against r²SCAN": {"on_each_member's_sign": {"agree": 2, "disagree": 0}, "on_each_pair's_order": {"agree": 0, "disagree": 0, "too_close_to_tell": 1}, "mean_difference": 0.015, "mean_absolute_difference_as_percent_of_the_mean_size": 10.0, "mean_absolute_difference_in_changes_between_members_as_percent_of_their_mean_size": null}, "PBEsol against r²SCAN": {"on_each_member's_sign": {"agree": 1, "disagree": 0, "too_close_to_tell": 1}, "on_each_pair's_order": {"agree": 0, "disagree": 0, "too_close_to_tell": 1}, "mean_difference": -0.035, "mean_absolute_difference_as_percent_of_the_mean_size": 23.3, "mean_absolute_difference_in_changes_between_members_as_percent_of_their_mean_size": null}}}]}